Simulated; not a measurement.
{"formula": "BaNi2Al5", "space_group": "Immm", "property": "optical response and colour of a metal", "method": {"name": "r²SCAN", "program": "dft", "known_error": "In our tests on 21 metals, its reflectance near 633 nm missed the measured one by 4 percentage points in the median, but by 19 to 28 in copper, TiN and AuAl₂, and in an earlier test by 38 in VN."}, "notes": ["The spectrum is that of independent particles, without local fields or spin–orbit coupling. The free electrons' damping isn't calculated, but taken as 0.1 eV. The transitions between bands are smeared by 0.1 eV, and their lifetimes, which would smooth peaks and dips, are left out.", "A reflectance is a flat surface's at normal incidence, and the colour is that of its mirror reflection in daylight. They and ε are means over polarisations. The film is free-standing and has that mean ε, and the sunlight is AM1.5G. The sphere is far smaller than the wavelength, and a value for a range is a mean over photon energy. The dip is the lowest clear local minimum from 390 to 750 nm, and its place is only rough.", "The lowest plasmon is taken as the first energy at which ε₁ rises through zero with an ε₂ under 2, or under 5 if that zero is sharp. The strongest peak of energy loss can lie far higher. Over 8 eV ε₁ often grazes zero, so the plasmon can be many eV wide, and another zero could have counted. Its energy hasn't been tested against measurement."], "values": {"unscreened_plasma_energy_of_free_electrons_eV": 4.49, "least_unscreened_plasma_energy_over_polarisations_eV": 3.78, "polarisation_of_plasmon_and_onset": "along a", "lowest_plasmon_eV": 12.56, "interband_onset_eV": null, "reflectance_percent": {"450 nm": 46, "550 nm": 50, "633 nm": 48, "650 nm": 50}, "permittivity_at_633_nm": {"ε1": -0.67, "ε2": 14}, "dip_in_reflectance": {"wavelength_nm": 610, "reflectance_percent": 46}, "interband_ε2": {"0.5 eV": 40, "0.75 eV": 44, "1 eV": 31, "1.25 eV": 24, "1.5 eV": 21, "2 eV": 14, "3 eV": 15, "5 eV": 6.5}, "plasmonic_quality_−ε1/ε2_at_633_nm": 0.05, "colour_CIELAB": {"L*": 75, "a*": -3, "b*": 2, "C*": 3}, "sunlight_absorbed_by_an_opaque_piece_percent": 42, "daylight_through_a_10_nm_film_percent": 28, "width_of_hyperbolic_range_eV": 0.0, "absorption_of_a_small_sphere_in_water_um2_per_um3": {"400 to 700 nm": 16, "700 to 1350 nm": 5.9}, "mean_interband_ε2_from_800_to_2500_nm": 32}, "structure": {"cell": {"a": 4.055, "b": 7.091, "c": 10.188}, "sites": [["Ba", "2a", 0, 0, 0], ["Ni", "4j", 0.5, 0, 0.2753], ["Al", "2d", 0.5, 0, 0.5], ["Al", "8l", 0, 0.1869, 0.3298]], "relaxed_in": "r²SCAN", "starting_structure": "a calculated one from the Alexandria database"}, "ground_state": {"method": "r²SCAN", "program": "dft", "energy_above_hull_meV_per_atom": 30, "magnetic_order": "none"}, "notes_on_the_results": {"notes": ["The free electrons' plasma energy is 4.49 eV (5.6 along a, 3.8 along b and 3.9 along c). The plasmon is given for light polarised along a, where the crystal conducts best. That polarisation's ε₁ first rises through zero at 1.95 eV, but with an ε₂ of 8.4 that is too damped to count as a plasmon. The lowest zero that is sharp, or has little loss, is the plasmon at 12.56 eV.", "For light polarised along a, the ε₂ of the transitions between bands is already over 1 at 0.3 eV, the lowest energy that is looked at, so no onset is given. A clear window, in which it stays under 1 just above the plasmon, is looked for only where the plasmon lies under 5 eV.", "At 633 nm, by axis, ε is 0.35 + 8.4i along a, −1.6 + 15i along b and −0.79 + 20i along c. Depending on the polarisation, it reflects 38% along a, 51% along b and 55% along c, a contrast of 16 points by the unrounded values.", "Between 0.5 and 5 eV, a small sphere of it in water absorbs with its most prominent peak at 1.91 eV, where its cross-section for each volume is 15 μm² per μm³ and ε is −1.2 + 8.4i for the polarisation that absorbs most. By 5 eV that cross-section has risen further, to 82. The sphere's plasmon needs ε₁ near −3.5 and a small ε₂.", "From 1.95 eV to 3.18 eV, ε₁ is negative for one polarisation and positive for another, and that is the widest of several such stretches. But to count as hyperbolic it has to be larger in size than ε₂ in both, and no such range is 0.05 eV wide. Within that stretch it comes nearest at 2.64 eV, where ε is 0.28 + 14i along a, 3.5 + 13i along b and −3.7 + 14i along c."]}, "run_times": {"this_property": ["r²SCAN single point with independent-particle optics (8 atoms, 432 k-points, 59 empty bands, k·p interpolation between the k-points): 9.3 min on 4 vCPUs (AMD EPYC)."]}}